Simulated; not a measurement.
{"formula": "Tl2AgCuCl4", "space_group": "I-42m", "property": "spin–orbit splittings at the band edges", "method": {"name": "r²SCAN with spin–orbit coupling", "program": "dft", "known_error": "In our tests on 11 semiconductors with no atom heavier than tellurium, r²SCAN's split-off energies were typically 5% under the measured ones (in Carrier and Wei, arXiv:cond-mat/0403409), while its gaps are usually too narrow, and its spin splittings have had only one test against measurement (Sakano et al., arXiv:1205.3005)."}, "notes": ["The bands, and so the gap, were made self-consistent with spin–orbit coupling, with no atom moved.", "Coordinates of k are in the reciprocal axes of the conventional cell.", "The remaining notes are on the crystal's structure and ground state.", "r²SCAN binds monovalent Cu in halides too weakly against divalent Cu and the metal, by 0.3 to 0.5 eV for each Cu atom in our tests against measurement. So it makes the real CuCl, CuBr and CuI unstable, and halides with less Cu too stable.", "r²SCAN+rVV10 puts Cu's and Ag's filled d levels too high, so such a compound's gap is typically 1 to 2 eV too narrow, and can close.", "With spin–orbit coupling a gap in r²SCAN+rVV10 is usually too narrow, so it needn't be nearer the real one than the gap without."], "caution": "Some of these results are doubtful; see the notes after them.", "structure": {"cell": {"a": 7.368, "c": 7.025}, "sites": [["Tl", "4c", 0, 0.5, 0], ["Ag", "2a", 0, 0, 0], ["Cu", "2b", 0, 0, 0.5], ["Cl", "8i", 0.1679, 0.1679, 0.2754]], "relaxed_in": "r²SCAN+rVV10", "starting_structure": "a calculated one from the Alexandria database"}, "values": {"r²SCAN_gap_without_the_coupling_eV": 1.18, "r²SCAN_gap_with_the_coupling_eV": 0.91, "valence_top_at": "near k = (0.54, 0.46, 0)", "conduction_bottom_at": "near k = (0.98, 0.02, 0)", "valence_spin_splitting_meV": 3, "valence_spin_splitting_coefficient_α_eV_Å": 0.05, "conduction_spin_splitting_meV": 11, "conduction_spin_splitting_coefficient_α_eV_Å": 0.23}, "ground_state": {"method": "r²SCAN+rVV10", "program": "dft", "energy_above_hull_meV_per_atom": 29, "magnetic_order": "none"}, "notes_on_the_results": {"notes": ["r²SCAN's gap with the coupling, 0.91 eV, is well under HSE06's with spin–orbit coupling, 2.05, which can make the spin splittings many times too large.", "Without the coupling, the conduction edge at the zone-boundary point k = (1, 0, 0) has three levels within 1.55 eV. With it, the second pair of levels there lies 1.41 eV higher than the first, and the third 1.90 eV higher. The closest fit to one threefold level has a split-off energy of 792 meV. That doesn't count as a value, since levels so far apart may be unrelated, and fit by chance.", "Without the coupling, the valence edge isn't a threefold level that lies clear of the other bands, so it gets no split-off energy.", "Spins at the valence edge: the band's two branches lie 3.2 meV apart. The edge lies 0.050 Å⁻¹ from the zone-boundary point k = (0.5, 0.5, 0), where time reversal makes them meet, and under 1 meV higher than the band there. Near that point they part by 2αk, with a linear coefficient α of 0.05 eV Å along [1 1 0], under 0.05 along [1 −1 0], and next to nothing at right angles to both. The spins circle round the point at right angles to k, in Rashba's pattern. Their component along any one axis makes up at most 72% of their squared length, with each direction of k weighted by its splitting squared. The points that are equivalent to it, or nearly, have other axes, and over them all the share is 50%. Rashba's pattern makes up 95% of the spins' squared length, with the same weights.", "Spins at the conduction edge: the band's two branches lie 11 meV apart. The edge lies 0.025 Å⁻¹ from the zone-boundary point k = (1, 0, 0), where time reversal makes them meet, and 2.6 meV lower than the band there. Near that point they part by 2αk, with a linear coefficient α of 0.23 eV Å across [0 0 1] and next to nothing along it. The spins turn the opposite way to k as k goes round the point, in Dresselhaus's pattern. Their component along any one axis makes up at most 50% of their squared length, with each direction of k weighted by its splitting squared. Rashba's pattern makes up 0% of the spins' squared length, with the same weights."]}, "run_times": {"this_property": ["r²SCAN single point, 2 runs (8 atoms): 10 s (45 k-points) and 15 s (192 k-points) on 4 vCPUs (Intel Xeon).", "r²SCAN single point with band energies, 2 runs (8 atoms, 45 k-points): 10 s (bands at 7 k-points) and 13 s (bands at 36 k-points) on 4 vCPUs (Intel Xeon).", "r²SCAN+SOC single point with band energies (8 atoms, 45 k-points, with a search for the band edges over many further k-points): 32 s on 16 vCPUs (Intel Xeon).", "Together these used 12 vCPU-minutes."]}}